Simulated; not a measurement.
{"formula": "Sc5SeS4", "space_group": "R-3m", "property": "orbital make-up of the electronic states", "method": {"name": "r²SCAN, with Löwdin's projections of the states", "program": "our DFT code", "known_error": "In our tests on 61 crystals, our DFT code and VASP agreed within 0.05 eV on a centre and 1 point on a share nine times in ten, but another choice of orbitals often changes a share by 10 to 60% of itself, and typically moves a centre by 0.1 eV, or by 0.3 for an early metal's d and 0.7 for a metal's p."}, "notes": ["Our DFT code projects the states on free atoms' orbitals, made orthogonal by Löwdin's method, and our own script averages over energy, so counts and shares are approximate.", "A shell's centre is the mean energy of the middle 80% of its filled states, over all its element's atoms, and its marks are the means around their 10% and 90% points. Its count includes its share of the bonds, so a formally empty shell has one too.", "Energies are from the Fermi level, and states are counted down to −17 eV. A shell may have gaps between its marks, so its centre is a mean and needn't be a level. Weight in a distant band can pull a mark far out, and the centre too.", "Densities of states are of both spins, and are converged to about 5%, except beside narrow peaks and in dips. Those at the Fermi level are averaged over about 0.1 eV, so beside a steep edge they take in its tail.", "The rest of the states lies in shells that aren't named, such as most elements' outer s, or in no orbital, as between the atoms. Most metals' empty p shells aren't projected on, so their neighbours' counts and shares take in part of that weight.", "The d shell of Sc is wide enough to take in part of the neighbours' states, so its weight in the filled states and at the Fermi level can be too high.", "These states are calculated without spin–orbit coupling, which would split Se 4p."], "values": {"filled_shells": {"Sc 3d": {"electrons_per_atom": 2.0, "centre_eV": -3.56, "lower_mark_eV": null, "upper_mark_eV": -0.2}, "Se 4p": {"electrons_per_atom": 4.8, "centre_eV": -5.04, "lower_mark_eV": -6.7, "upper_mark_eV": -3.7}, "S 3p": {"electrons_per_atom": 4.8, "centre_eV": -5.72, "lower_mark_eV": -7.1, "upper_mark_eV": -4.6}}, "states_at_the_fermi_level_per_eV_per_atom": 0.59, "mean_states_per_eV_per_atom_in_ranges_from_the_fermi_level": {"−1.5 to 0 eV": 0.3, "−0.3 to 0 eV": 0.48, "0 to 0.3 eV": 0.59, "0 to 1.5 eV": 0.97}, "shares_at_the_fermi_level_percent": {"Sc 3d": 86, "S 3p": 5, "Se 4p": 1, "the rest": 8}, "states_at_the_fermi_level_per_eV_per_atom_of_its_element": {"Sc 3d": 1.01, "Se 4p": 0.077, "S 3p": 0.071}}, "structure": {"cell": {"a": 3.717, "c": 45.606}, "sites": [["Sc", "3a", 0, 0, 0], ["Sc", "6c", 0, 0, 0.2045], ["Sc", "6c", 0, 0, 0.3995], ["Se", "3b", 0, 0, 0.5], ["S", "6c", 0, 0, 0.098], ["S", "6c", 0, 0, 0.3006]], "relaxed_in": "r²SCAN", "starting_structure": "a calculated one from the Alexandria database"}, "ground_state": {"method": "r²SCAN", "program": "our DFT code", "energy_above_hull_meV_per_atom": 33, "magnetic_order": "none"}, "notes_on_the_results": {"notes": ["Part of Sc 3d lies far down, among the s bands, which pull its lower mark down to −9.9 eV, so that isn't given as a value.", "Within 1.5 eV of the Fermi level the density of states, per eV and atom and averaged over about 0.1 eV, is highest (1.68) at the upper end of that range. Within 1.5 eV of the Fermi level it is lowest (0.13) at the lower end of that range."]}, "run_times": {"this_property": ["Our DFT code, r²SCAN single point with density of states (10 atoms, 11×11×11 k-mesh, 20×20×20 k-mesh for the density of states): 45 s on 16 vCPUs (AMD EPYC)."]}}